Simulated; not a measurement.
{"formula": "K3Bi2CrSe6", "space_group": "C2/m", "property": "relaxed structure and formation energy", "method": {"name": "r²SCAN+rVV10", "program": "dft"}, "notes": ["A learned potential took the relaxation's first steps, and DFT finished it. No distortion of lower symmetry was looked for, except any that an order of spins or orbitals brings, so the crystal may be unstable against one.", "The values with spin–orbit coupling rest on a further run, with no atom moved and the spins started along c. All the others leave it out. In our tests on four compounds of Pb, formation energies lay 0.12 eV per atom below measured enthalpies on average without the coupling, and 0.03 below with it.", "The hull is built from a list of measured and predicted phases of these elements, in the same method. Most of those were relaxed by a learned potential and then loosely by DFT, which in a few left the potential's cell as it was.", "In our tests the cohesive energies of 22 transition metals missed by 0.4 eV per atom on average, and a compound carries its elements' errors in proportion.", "Without spin–orbit coupling, which lowers free atoms of Tl, Pb, Bi and Po, the cohesive energy is too high.", "A label such as K1 counts that element's sites, in the structure's order.", "Our list of phases has no other structure of this formula, so none was compared.", "Its gap is called direct or indirect in the zone of the magnetic cell, which is twice as large as the crystal's primitive cell and folds its bands.", "Without spin–orbit coupling, the gap in r²SCAN+rVV10 of a compound of Pb, Bi or Po can be far wider than the real one, as it is in PbTe and Bi₂Te₃.", "With spin–orbit coupling a gap in r²SCAN+rVV10 is usually too narrow, so it needn't be nearer the real one than the gap without.", "r²SCAN+rVV10 can choose the wrong magnetic order, or give one to a crystal that really has none."], "caution": "Some of these results are doubtful; see the notes after them.", "values": {"formation_energy_eV_per_atom": -0.961, "energy_above_hull_meV_per_atom": 35, "cohesive_energy_eV_per_atom": 3.28, "band_gap_eV": 1.38, "gap_is_direct": true, "least_direct_gap_eV": 1.38, "density_g_per_cm3": 5.29, "volume_Å3_per_atom": 27.76, "magnetic_order": "antiferromagnetic", "kind_of_order_is_decided_in_this_method": false, "net_moment_μB_per_formula_unit": 0.0, "formation_energy_with_spin_orbit_eV_per_atom": -0.911, "band_gap_with_spin_orbit_eV": 1.23, "dimensions_of_bonding": 3, "is_polar": false, "nearest_neighbours_Å": {"Cr–Se": 2.62, "Bi–Se": 2.94, "K–Se": 3.19}, "neighbours": {"K1": "6 Se (4 at 3.19 and 2 at 3.45 Å) [KSe₆ octahedron, angles 71 to 109°]", "K2": "6 Se (2 at 3.21, 2 at 3.26 and 2 at 3.37 Å) [KSe₆ octahedron, angles 70 to 105°]", "Bi": "6 Se at 2.94 Å [BiSe₆ octahedron, angles 78 to 96°]", "Cr": "6 Se (4 at 2.62 and 2 at 2.63 Å) [CrSe₆ octahedron]", "Se1": "1 Cr at 2.63 Å, 2 Bi at 2.94 Å and 3 K (2 at 3.26 and 1 at 3.45 Å)", "Se2": "1 Cr at 2.62 Å, 2 Bi at 2.94 Å and 3 K (1 at 3.19, 1 at 3.21 and 1 at 3.37 Å)"}, "shortest_distances_of_other_pairs_Å": {"K–K": 4.0}, "lowest_mixture_of_other_formulas": [{"formula": "KBiSe2", "space_group": "R-3m", "share_of_atoms": 0.667, "formation_energy_eV_per_atom": -0.928}, {"formula": "KCrSe2", "space_group": "R-3m", "share_of_atoms": 0.333, "formation_energy_eV_per_atom": -1.133, "structure_is_by_analogy": true}], "energy_above_that_mixture_meV_per_atom": 35}, "structure": {"cell": {"a": 7.151, "b": 12.386, "c": 7.897, "beta": 107.72}, "sites": [["K", "2a", 0, 0, 0], ["K", "4g", 0, 0.3228, 0], ["Bi", "4h", 0, 0.1653, 0.5], ["Cr", "2d", 0, 0.5, 0.5], ["Se", "4i", 0.2704, 0, 0.7048], ["Se", "8j", 0.2166, 0.3502, 0.7011]], "relaxed_in": "r²SCAN+rVV10", "before_relaxation": {"source": "a calculated one from the Alexandria database", "space_group": "C2/m", "cell": {"a": 7.244, "b": 12.552, "c": 8.018, "beta": 107.73}, "sites": [["K", "2a", 0, 0, 0], ["K", "4g", 0, 0.3246, 0], ["Bi", "4h", 0, 0.1655, 0.5], ["Cr", "2d", 0, 0.5, 0.5], ["Se", "4i", 0.2709, 0, 0.6998], ["Se", "8j", 0.2147, 0.3512, 0.6977]]}}, "notes_on_the_results": {"notes": ["Through its 6 Se, Bi shares edges with 3 Bi and 3 Cr. Through its 6 Se, Cr shares edges with 6 Bi. That count leaves out K.", "The formation energy is relative to bcc K, rhombohedral Bi, antiferromagnetic bcc Cr and trigonal Se.", "The magnetic order is undecided, since the lowest states are too close to rank with confidence. The spins lie 7.2 Å or more apart and hardly couple, so they would be paramagnetic at all but the lowest temperatures.", "The gap depends on the order: in r²SCAN+rVV10 and on the same k-points, another state, with a net moment of 3.0 μB per formula unit, has a gap that is 0.10 eV narrower.", "Its band edges weren't searched for again with spin–orbit coupling, so its gap with that may be too wide."], "on_the_method": {"known_error": "On compounds with a large volume per atom in our tests, it missed measured formation enthalpies by 0.06 eV per atom and volumes by 1.7% on average. Its competing phases and elements may have used any of our builds. Put on one zero, their energies agreed within 0.13 meV per atom in nine of ten, but about one magnetic run in fifty ended in another state."}}, "run_times": {"relaxation_and_ground_state": ["The learned potential PET-OMat, first guess at the structure, which DFT may not use (12 atoms): 10 s on 4 vCPUs (AMD EPYC).", "r²SCAN+rVV10 single point, 7 runs (12 atoms): from 12 s (3×3×3 k-mesh, light settings) to 33 s (30 k-points, spin-polarised) on 4 vCPUs (Intel Xeon), summing to 2.4 min.", "r²SCAN+rVV10 single point, 8 runs (spin-polarised): from 9 s (24 atoms, 12 k-points, light settings) to 61 s (24 atoms, 90 k-points) on 16 vCPUs (Intel Xeon), summing to 2.9 min.", "r²SCAN+rVV10 relaxation (12 atoms, 30 k-points, spin-polarised, 5 steps): 10 s on 16 vCPUs (AMD EPYC).", "r²SCAN+rVV10 single point with band energies, 3 runs (24 atoms, spin-polarised): from 25 s (12 k-points, bands at 13 k-points) to 2.1 min (90 k-points, bands at 96 k-points) on 16 vCPUs (Intel Xeon), summing to 4.3 min.", "r²SCAN+rVV10+SOC single point with band energies (24 atoms, 12 k-points, bands at 13 k-points): 84 s on 16 vCPUs (Intel Xeon).", "Together these used 2.5 vCPU-hours."]}}